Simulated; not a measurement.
{"formula": "SnBiSb2", "space_group": "P4/mmm", "property": "Mössbauer parameters", "of": {"nucleus": "121Sb"}, "method": {"name": "r²SCAN+rVV10", "program": "dft", "known_error": "In our tests its isomer shifts missed 16 measured ones by 0.5 mm/s on average, and its quadrupole couplings missed 83 measured ones of various elements, three of them Sb's, by 10% in the median."}, "notes": ["The parameters are for atoms at rest. Velocities are for the γ ray of 37.13 keV. The coupling is eQVzz, for the ground level's tabulated quadrupole moment Q of −543 mb (Stone, IAEA, INDC(NDS)-0833, 2021). A site's number counts its element's sites in the structure's order.", "The isomer shift is against InSb, from the density at the nucleus by a straight line that is fitted to the measured shifts of 16 sites. In our tests that line put InSb itself at +0.47 mm/s, and not at zero. How well it ranks similar crystals hasn't been tested.", "Spin–orbit coupling is left out, which can move the gradients at and beside Sn, Bi and Sb. In our tests it moved some heavy elements' by next to nothing, and Bi's in Bi₂Se₃ by over half."], "caution": "Some of these results are doubtful; see the notes after them.", "structure": {"cell": {"a": 4.396, "c": 6.226}, "sites": [["Sn", "1a", 0, 0, 0], ["Bi", "1d", 0.5, 0.5, 0.5], ["Sb", "1b", 0, 0, 0.5], ["Sb", "1c", 0.5, 0.5, 0]], "relaxed_in": "r²SCAN+rVV10", "starting_structure": "a calculated one from the Alexandria database"}, "values": {"sites": {"Sb1": {"isomer_shift_mm_per_s": -1.81, "quadrupole_coupling_mm_per_s": 1.78, "Vzz_1e21_V_per_m2": -4.05, "asymmetry": 0, "Vzz_axis": "along c (towards a neighbouring Sn)"}, "Sb2": {"isomer_shift_mm_per_s": -1.57, "quadrupole_coupling_mm_per_s": -1.66, "Vzz_1e21_V_per_m2": 3.79, "asymmetry": 0, "Vzz_axis": "along c (towards a neighbouring Bi)"}}, "mean_isomer_shift_mm_per_s": -1.69}, "ground_state": {"method": "r²SCAN+rVV10", "program": "dft", "energy_above_hull_meV_per_atom": 42, "magnetic_order": "none"}, "notes_on_the_results": {"notes": ["At Sb1, a coarser mesh of k-points changes the quadrupole coupling by 0.27 mm/s.", "At Sb2, a coarser mesh of k-points changes the quadrupole coupling by 0.16 mm/s.", "By Löwdin's projections, Sb1's valence shell holds 1.73 s and 3.33 p electrons, of which the p orbital along the axis of Vzz holds 1.14 electrons, and the two across it 1.10 each on average; Sb2's valence shell holds 1.71 s and 3.34 p electrons, of which the p orbital along the axis of Vzz holds 1.09 electrons, and the two across it 1.13 each on average. These counts move charge from anions to cations, so they compare only between sites with like neighbours, and to about 0.03 electron. In our tests an imbalance of under 0.2 electron followed the gradient poorly. In a few test crystals an s electron was worth about −19 mm/s of shift, and a p electron +1."]}, "run_times": {"this_property": ["r²SCAN+rVV10 single point with electric field gradients, 2 runs (4 atoms): 7 s (3,042 k-points) and 10 s (8,112 k-points) on 16 vCPUs (AMD EPYC).", "r²SCAN+rVV10 single point (4 atoms, 1,694 k-points): 36 s on 4 vCPUs (Intel Xeon).", "Together these used 6.9 vCPU-minutes."]}}